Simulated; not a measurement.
{"guest": "Nb", "face": "Rh(111)", "about": "Nb in place of Rh, from the face inwards. That bears on whether it gathers at the face of a growing film of Rh, or is buried in it. The face was cut from the crystal with a = 3.81 Å. In r²SCAN+rVV10 a thinner clean slab has a lower magnetic state, which isn't used.", "method": "Plane-wave PAW DFT in VASP 6.6.1, with its usual datasets at 450 eV. rev-vdW-DF2 made the structures, from the proposals of the learned potential PET-MAD. RPBE, BEEF-vdW and r²SCAN+rVV10 are single points on those, with all lengths scaled to each one's own lattice. The face is an ideal one, in a small cell with no other defect, and energies are electronic unless they say otherwise. The slab is Rh54, 10.9 Å thick with its lowest 18 atoms held, in a cell of 0.56 nm² by 24.5 Å. Its k-mesh is 3×3 for structures and 4×4 shifted for energies, which are extrapolated from a Gaussian smearing of 0.2 eV, and have a dipole correction. The slab's runs have no spin, and each state was tested for a magnet from one start in rev-vdW-DF2. Against rev-vdW-DF2's, lengths are +1.2% in RPBE, +1.2% in BEEF-vdW, -0.3% in r²SCAN+rVV10. The guest is counted from solid Nb, and the atom that it replaces from solid Rh.", "search": "One Rh atom was replaced in each of 3 of its planes. At each site, PET-MAD relaxed 32 starts up to 1.5 Å off the site, and DFT the lowest one or two that stayed within 2.4 Å of it and left the other atoms on theirs. Any structure in which whole planes of the film had slid was set aside, even if lower, since these values are for the unfaulted film. The guest may be lower between the atoms, on top of the face, or where a neighbour has filled the site, none of which is sought here, and nor is any barrier.", "known_errors": ["Our check against measurements, mostly quoted ones, had only lone atoms in pure metals, with no halogen and only two on a lattice site. It added the interstitials' zero-point energies. For the deepest H's energy against the enthalpy of solution in the bulk, in 14 cases (H), rev-vdW-DF2 was off by a mean 0.11 eV (24% of their mean size), and by 21% in the changes between them, which met our mark. The first figure is 42% in RPBE, 52% in BEEF-vdW and 23% in r²SCAN+rVV10. For the face's state against the deepest, beside the enthalpy of segregation, in 15 cases (C, S, Si and H), rev-vdW-DF2 was off by a mean 0.29 eV (23% of their mean size), and by 56% in the changes between them, which missed our mark. The first figure is 25% in RPBE, 25% in BEEF-vdW and 30% in r²SCAN+rVV10. Those on a lattice site were off by 0.70 eV (50%) and 0.75 eV (79%), against measurements that we had marked beforehand as weak.", "In random samples, the differences between a case's states and tops moved by a mean 0.01 eV (1% of their mean size) and at most 0.10 eV, in 174 cases, with two more k-points each way in rev-vdW-DF2. Lone atoms' formation energies then moved by a mean 0.01 eV (1% of their mean size) and at most 0.14 eV, in 171 cases. The Bader charges' grid wasn't tested.", "Our DFT code, a second code with its own datasets, differed on the energies between states and tops by a mean 0.02 eV (1% of their mean size) and at most 0.14 eV, in 122 cases, and in r²SCAN+rVV10 by a mean 0.02 eV (1% of their mean size) and at most 0.15 eV, in 122 cases. It didn't repeat the formation energies.", "On lattice sites, a larger slab moved those differences in rev-vdW-DF2 by a mean 0.11 eV (13% of their mean size) and at most 0.53 eV, in 18 cases, and the formation energies by a mean 0.09 eV (5% of their mean size) and at most 0.59 eV, in 20 cases.", "Between the atoms, a larger slab moved those differences in rev-vdW-DF2 by a mean 0.08 eV (4% of their mean size) and at most 0.37 eV, in 9 cases, and the formation energies by a mean 0.05 eV (4% of their mean size) and at most 0.20 eV, in 9 cases.", "With three times the starts, on the same potential, 1 of 119 states and 1 of 15 tops were new or over 0.05 eV lower."], "sites": [{"site_under_the_outermost_atoms_Å": 0.0, "the_guest_lies": "in the site", "formation_energy_eV": {"rev-vdW-DF2": -1.66, "RPBE": -1.55, "BEEF-vdW": -1.53, "r²SCAN+rVV10": -1.8, "range": "0.27 eV, 17% of their mean size", "signs": "agree"}, "energy_over_that_at_4.3_Å_eV": {"rev-vdW-DF2": 0.2, "RPBE": 0.3, "BEEF-vdW": 0.33, "r²SCAN+rVV10": 0.19, "range": "0.14 eV, 55% of their mean size", "signs": "agree"}, "in_rev-vdW-DF2": {"move_off_the_site_Å": 0.02, "height_over_the_clean_face's_outermost_atoms_Å": 0.02, "nearest_neighbours_Å": {"Rh": [2.64, 2.64, 2.64, 2.68, 2.68, 2.68, 2.68, 2.68, 2.68]}, "bader_charge_e": 1.29, "largest_move_of_a_film_atom_Å": 0.03, "it_and_its_neighbours_Å": "Nb 0.00 0.00 0.02; Rh -1.34 0.77 -2.13; Rh 1.34 0.77 -2.13; Rh 0.00 -1.54 -2.13; Rh 1.35 -2.32 0.02; Rh 1.33 2.33 0.02; Rh 2.68 -0.01 0.02; Rh -2.68 -0.01 0.02; Rh -1.33 2.33 0.02; Rh -1.35 -2.32 0.02"}}, {"site_under_the_outermost_atoms_Å": 2.2, "the_guest_lies": "in the site", "formation_energy_eV": {"rev-vdW-DF2": -2.42, "RPBE": -2.4, "BEEF-vdW": -2.39, "r²SCAN+rVV10": -2.59, "range": "0.20 eV, 8% of their mean size", "signs": "agree"}, "energy_over_that_at_4.3_Å_eV": {"rev-vdW-DF2": -0.55, "RPBE": -0.55, "BEEF-vdW": -0.53, "r²SCAN+rVV10": -0.6, "range": "0.07 eV, 13% of their mean size", "signs": "agree"}, "in_rev-vdW-DF2": {"move_off_the_site_Å": 0.09, "height_over_the_clean_face's_outermost_atoms_Å": -2.07, "nearest_neighbours_Å": {"Rh": [2.63, 2.63, 2.63, 2.67, 2.67, 2.67, 2.67, 2.67, 2.67, 2.76, 2.76, 2.76]}, "bader_charge_e": 1.44, "largest_move_of_a_film_atom_Å": 0.05, "it_and_its_neighbours_Å": "Nb 0.00 0.00 -2.07; Rh 1.34 -0.78 0.05; Rh 0.00 1.55 0.05; Rh -1.34 -0.78 0.05; Rh -1.33 -2.31 -2.15; Rh 1.33 -2.31 -2.15; Rh -2.67 0.00 -2.15; Rh 2.67 0.00 -2.15; Rh -1.33 2.31 -2.15; Rh 1.33 2.31 -2.15; Rh 1.34 0.78 -4.34; Rh 0.00 -1.55 -4.34; Rh -1.34 0.78 -4.34"}}, {"site_under_the_outermost_atoms_Å": 4.3, "the_guest_lies": "in the site", "formation_energy_eV": {"rev-vdW-DF2": -1.86, "RPBE": -1.85, "BEEF-vdW": -1.86, "r²SCAN+rVV10": -1.98, "range": "0.13 eV, 7% of their mean size", "signs": "agree"}, "in_rev-vdW-DF2": {"move_off_the_site_Å": 0.02, "height_over_the_clean_face's_outermost_atoms_Å": -4.32, "nearest_neighbours_Å": {"Rh": [2.67, 2.67, 2.67, 2.67, 2.67, 2.67, 2.7, 2.7, 2.7, 2.71, 2.71, 2.71]}, "bader_charge_e": 1.4, "largest_move_of_a_film_atom_Å": 0.07, "it_and_its_neighbours_Å": "Nb 0.00 0.00 -4.32; Rh 1.34 -2.32 -4.32; Rh 2.67 0.00 -4.32; Rh -1.34 -2.32 -4.32; Rh 1.34 2.32 -4.32; Rh -1.34 2.32 -4.32; Rh -2.67 0.00 -4.32; Rh 1.34 -0.78 -2.11; Rh 0.00 1.55 -2.11; Rh -1.34 -0.78 -2.11; Rh 0.00 -1.55 -6.55; Rh 1.34 0.78 -6.55; Rh -1.34 0.78 -6.55"}}], "run_times": ["rev-vdW-DF2 single points on a crystal at several volumes in VASP, 2 runs (1 atoms): 361 to 382 s each on 16 vCPUs (AMD EPYC).", "RPBE single points on a crystal at several volumes in VASP, 2 runs (1 atoms): 25 to 28 s each on 16 vCPUs (Intel Xeon).", "BEEF-vdW single points on a crystal at several volumes in VASP, 2 runs (1 atoms): 242 to 380 s each on 16 vCPUs (AMD EPYC, Intel Xeon).", "r²SCAN+rVV10 single points on a crystal at several volumes in VASP, 2 runs (1 atoms): 82 to 96 s each on 16 vCPUs (AMD EPYC).", "a search with the learned potential PET-MAD, 4 runs (54 atoms): 40 to 71 s each on 16 vCPUs (AMD EPYC).", "rev-vdW-DF2 relaxation of a slab in VASP, with the learned potential PET-MAD choosing the steps, 5 runs (54 atoms): 1,055 to 1,537 s each on 16 vCPUs (AMD EPYC).", "rev-vdW-DF2 single point on a slab in VASP, with Bader's charges by critic2, 4 runs (54 atoms): 730 to 1,159 s each on 16 vCPUs (AMD EPYC, Intel Xeon).", "RPBE, BEEF-vdW and r²SCAN+rVV10 single points on a slab in VASP, 4 runs (54 atoms): 2,144 to 5,721 s each on 16 vCPUs (AMD EPYC, Intel Xeon).", "rev-vdW-DF2 test for spin in VASP, 4 runs (54 atoms): 2,856 to 13,434 s each on 16 vCPUs (AMD EPYC)."]}